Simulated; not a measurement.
{"formula": "Ti8ON7", "space_group": "Fm-3m", "property": "orbital make-up of the electronic states", "method": {"name": "r²SCAN, with Löwdin's projections of the states", "program": "our DFT code", "known_error": "In our tests on 61 crystals, our DFT code and VASP agreed within 0.05 eV on a centre and 1 point on a share nine times in ten, but another choice of orbitals often changes a share by 10 to 60% of itself, and typically moves a centre by 0.1 eV, or by 0.3 for an early metal's d and 0.7 for a metal's p."}, "notes": ["Our DFT code projects the states on free atoms' orbitals, made orthogonal by Löwdin's method, and our own script averages over energy, so counts and shares are approximate.", "A shell's centre is the mean energy of the middle 80% of its filled states, over all its element's atoms, and its marks are the means around their 10% and 90% points. Its count includes its share of the bonds, so a formally empty shell has one too.", "What a shell has below the lowest energy that is counted, as in the 2s bands of N, O and F, is left out, so its count can be short.", "Energies are from the Fermi level, and states are counted down to −12 eV. A shell may have gaps between its marks, so its centre is a mean and needn't be a level. Weight in a distant band can pull a mark far out, and the centre too.", "Densities of states are of both spins, and are converged to about 5%, except beside narrow peaks and in dips. Those at the Fermi level are averaged over about 0.1 eV, so beside a steep edge they take in its tail.", "The rest of the states lies in shells that aren't named, such as most elements' outer s, or in no orbital, as between the atoms. Most metals' empty p shells aren't projected on, so their neighbours' counts and shares take in part of that weight."], "values": {"filled_shells": {"Ti 3d": {"electrons_per_atom": 2.5, "centre_eV": -3.98, "lower_mark_eV": -7.1, "upper_mark_eV": -0.4}, "O 2p": {"electrons_per_atom": 5.0, "centre_eV": -6.75, "lower_mark_eV": -7.9, "upper_mark_eV": -4.6}, "N 2p": {"electrons_per_atom": 4.2, "centre_eV": -5.66, "lower_mark_eV": -7.4, "upper_mark_eV": -3.9}}, "states_at_the_fermi_level_per_eV_per_atom": 0.39, "mean_states_per_eV_per_atom_in_ranges_from_the_fermi_level": {"−1.5 to 0 eV": 0.29, "−0.3 to 0 eV": 0.33, "0 to 0.3 eV": 0.4, "0 to 1.5 eV": 0.68}, "shares_at_the_fermi_level_percent": {"Ti 3d": 87, "N 2p": 10, "O 2p": 1, "the rest": 2}, "states_at_the_fermi_level_per_eV_per_atom_of_its_element": {"Ti 3d": 0.68, "O 2p": 0.058, "N 2p": 0.089}}, "structure": {"cell": {"a": 8.483}, "sites": [["Ti", "8c", 0.25, 0.25, 0.25], ["Ti", "24e", 0.2612, 0, 0], ["O", "4a", 0, 0, 0], ["N", "4b", 0.5, 0.5, 0.5], ["N", "24d", 0, 0.25, 0.25]], "relaxed_in": "r²SCAN", "starting_structure": "an ordered model of a disordered alloy, made by putting other elements into a structure from the Materials Project or the Crystallography Open Database and relaxing it with the learned potential PET-OMat"}, "ground_state": {"method": "r²SCAN", "program": "our DFT code", "energy_above_hull_meV_per_atom": 2, "magnetic_order": "none"}, "notes_on_the_results": {"notes": ["Within 1.5 eV of the Fermi level the density of states, per eV and atom and averaged over about 0.1 eV, is highest (1.22) at the upper end of that range. Within 1.5 eV of the Fermi level it is lowest (0.18) at the lower end of that range."]}, "run_times": {"this_property": ["Our DFT code, r²SCAN single point with density of states (16 atoms, 7×7×7 k-mesh, 14×14×14 k-mesh for the density of states): 10 s on 16 vCPUs (AMD EPYC)."]}}